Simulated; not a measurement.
{"formula": "Cu2BeSiS4", "space_group": "I-42m", "property": "vacancy", "of": {"defect": "Si vacancy", "ends_as": "Be on Si's site beside a vacancy of Be", "charge": 0}, "method": {"name": "r²SCAN supercell, relaxed in a fixed cell", "program": "dft", "known_error": "In 25 pure metals the vacancy's energy was 0.3 eV from the measured one on average and up to 1.1 eV off, and five vacancies other than O's in compounds with a gap were 0.2 to 1.1 eV too low; no alloy or metallic compound was checked, and of magnetic compounds only two oxides, whose O vacancies were 0.3 and 0.9 eV too high."}, "notes": ["Those differ slightly, which adds to the error of any difference between the runs, and can by itself fail a check.", "It is in a supercell of 64 atoms that repeats every 10.0 Å.", "In the compound the chemical potential of Si is at most its element's, and wherever it is lower, the vacancy costs less by as much.", "Only the neutral defect was calculated, though in a crystal with a gap a charged one may cost less.", "The remaining notes are on the crystal's structure and ground state.", "r²SCAN puts Cu's and Ag's filled d levels too high, so such a compound's gap is typically 0.6 to 1.1 eV too narrow, and can close."], "caution": "Some of these results are doubtful; see the notes after them.", "structure": {"cell": {"a": 5.005, "c": 10.596}, "sites": [["Cu", "4d", 0, 0.5, 0.25], ["Be", "2a", 0, 0, 0], ["Si", "2b", 0, 0, 0.5], ["S", "8i", 0.2493, 0.2493, 0.1158]], "relaxed_in": "r²SCAN", "starting_structure": "a calculated one, made by putting other elements into a structure from the Materials Project or the Crystallography Open Database and relaxing it with the learned potential PET-OMat"}, "values": {"formation_energy_with_its_atom_put_in_its_element_eV": 2.74, "the_same_with_no_atom_moved_eV": 4.52, "element_as": "Si (space group Fd-3m)", "change_of_net_moment_muB": null}, "ground_state": {"method": "r²SCAN", "program": "dft", "energy_above_hull_meV_per_atom": 35, "magnetic_order": "none"}, "notes_on_the_results": {"notes": ["Relaxing moves the nearest atoms: 4 S by up to 0.11 Å inwards. One Be atom moves into the empty site and leaves its own, so the defect is an antisite beside a vacancy of Be. The distances that shorten by 0.4 Å or more, to under 3.6 Å, are 1 Be–S from 5.45 to 2.12 Å, 2 Be–S from 4.15 to 2.14 Å, 2 Be–Cu from 6.19 to 3.57 Å, 1 Be–Be from 7.08 to 3.48 Å and 2 Be–Be from 5.01 to 3.49 Å.", "It has a moment of 2.42 μB. This cell's electrons don't divide between the spins in whole numbers, as a lone defect's would, so its moment is unsure. The crystal's gap in r²SCAN is 1.85 eV, and the vacancy leaves 4.0 empty states about 0.2 eV above the valence band.", "A learned potential (PET-OMat) gave DFT its first guess, and found no other low minimum by pushing the atoms around this vacancy. Five further starting structures for DFT had a new bond or two between the vacancy's anions, or one anion moved into the empty site. Those gave no clearly lower form. The potential also relaxed nearby atoms of other elements into the empty site. Only its lowest result was a further starting structure for DFT, with one Be moved in from 3.5 Å away. That led to the lowest form. No run began with a new bond between the anions around the site that the Be left, which might lower the form with the moved Be. A form with the site still empty could persist behind a barrier, which wasn't calculated. Such a search can miss a still lower form. Also relaxed: the same site from its first guess, 1.18 eV higher (its largest move is Cu's 0.15 Å); the same site from a starting structure with bonded anions, 2.59 eV higher (its largest move is S's 0.71 Å and its shortest new contact is S–S at 2.13 Å); the same site from a starting structure with an anion in the empty site, 2.74 eV higher (its largest move is S's 1.91 Å, its shortest new contact is S–S at 2.09 Å and its highest filled level lies about 0.4 eV above the valence band); the same site from a starting structure with bonded anions, 4.48 eV higher. Part of that comparison is only on the relaxation's coarser k-points.", "The remaining notes are on the crystal's structure and ground state.", "The crystal lies 35 meV per atom above another structure of this formula, one from our own calculations in space group I-4."]}, "run_times": {"this_property": ["The learned potential PET-OMat, relaxations of a supercell with a vacancy (63 atoms, 1 defect position): 33 s on 16 vCPUs (AMD EPYC).", "r²SCAN relaxation in a fixed cell, 10 runs (63 atoms, 9 k-points): from 30 s (5 steps) to 2.0 min (15 steps) on 16 vCPUs (Intel Xeon), summing to 11 min.", "r²SCAN single point, 20 runs (63 atoms, spin-polarised): from 22 s to 1.7 min (both of those: 9 k-points) on 16 vCPUs, summing to 17 min.", "r²SCAN single point, 2 runs (8 atoms): 7 s (128 k-points) and 8 s (72 k-points) on 4 vCPUs (Intel Xeon).", "r²SCAN relaxation in a fixed cell, 2 runs (9 k-points, 5 steps): 89 s (64 atoms) and 2.3 min (63 atoms) on 4 vCPUs (Intel Xeon).", "r²SCAN relaxation in a fixed cell (63 atoms, 9 k-points, spin-polarised, 3 steps): 3.0 min on 16 vCPUs (Intel Xeon).", "r²SCAN single point, 7 runs (63 atoms, 9 k-points, spin-polarised): 2.2 to 8.3 min each on 4 vCPUs (Intel Xeon), summing to 31 min.", "r²SCAN single point (63 atoms, 16 k-points, spin-polarised): 43 min on 4 vCPUs (Intel Xeon).", "Together these used 14 vCPU-hours.", "Its runs, timed or not, include those on the perfect crystal, but not any shared ones behind its element's energy.", "Besides those, the learned potential PET-OMat, relaxations with an atom of another element moved into the empty site: 7 min on 16 vCPUs (AMD EPYC), for 64 vacancies at once."]}}